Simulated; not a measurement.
{"material": "amorphous SiO₂/largely crystalline HfO₂ with an oxide layer of 75% Zr and 25% Pr", "family": "dipole layers between amorphous silica and largely crystalline hafnia", "design": {"dopant": "Pr", "codopant": "Zr", "share": 75}, "added_cations_1e14_per_cm2": {"Pr": 1.81, "Zr": 5.44}, "method": "Learned potentials made this structure. NEP89 quenched the two films, and PET-MAD relaxed them, and then, with every mass set to 25 u, melted the middle of the stack at 5000 K, held it at 3200 K for 4.5 ps, cooled it to 1400 K in 9 ps and then to 100 K, and relaxed it. r²SCAN in our DFT code at 500 eV (PAW, Γ point, dipole correction) then relaxed it for up to 12 steps, towards 0.12 eV/Å. Atoms tagged 0 stayed where the potentials put them, and those tagged 2 moved as one body. The undoped stacks' and crystalline oxides' values were calculated beforehand in our DFT code, with the same PAW files. A threshold shift is the vacuum step of a blank, which is the same stack with a layer of HfO₂, less this stack's. The learned potential is poor for open 4f shells, so it melted La in place of Pr, and only the DFT relaxation tells the two apart. There Pr is trivalent, with its 4f electrons held in the core, so their levels are left out of the gap.", "check_against_measurements": "This method missed its check: for six elements, differences between mean shifts were 0.32 V off, where 0.25 was allowed and predicting no change gives 0.44. That supports a large change's direction, and not its size. The other quantities are unchecked. No measured shift was compared for Pr. No measured shift was compared for Zr.", "limits": "There is no silicon channel, gate metal or fixed charge, and the layer was put at the interface by hand. The potentials have no explicit long-range electrostatics. PET-MAD's energies favour large dipoles more than r²SCAN's do, so it probably exaggerates differences between layers. The slab's free faces can set its gap. The melt's height is fixed by an assumed volume for each oxide, which the added thickness mostly repeats.", "note": "This is one small glass. Its step scatters from glass to glass by 0.6 to 1.2 V, depending on the layer, so only the mean of many is a prediction. A state's shares are as our DFT code divides it among the atoms, and another division would give other shares.", "caution": "Some of these results are doubtful; see the notes after them.", "zero_of_the_shifts": "The blank only adds HfO₂ to HfO₂, which should shift nothing, yet its vacuum step lies 0.26 ± 0.05 V from that of the stack with no layer, for an unknown cause. So the zero of these shifts is unsure by about that much, and those from the blank were mostly more negative than the measured ones.", "threshold_shift_of_all_cells_V": {"mean": -0.261, "standard_error": 0.068, "cells": 128, "mean_from_the_stack_with_no_layer": 0.004}, "r2SCAN": {"vacuum_step_hafnia_less_silica_eV": -0.045, "slab_gap_eV": 4.155, "highest_filled_state_shares": {"O": 0.95, "Si": 0.0, "Hf": 0.05, "Zr": 0.0, "Pr": 0.0}, "lowest_empty_state_shares": {"O": 0.67, "Si": 0.32, "Hf": 0.0, "Zr": 0.01, "Pr": 0.0}, "threshold_shift_V": -1.817, "largest_force_left_eV_per_angstrom": 0.888, "dopants": {"Pr": {"effective_coordination_number": 7.2, "oxygen_bond_angstrom": 2.487, "share_of_its_oxygens_on_Si": 0.64, "share_of_its_oxygens_on_Hf": 0.36}, "Zr": {"effective_coordination_number": 5.5, "oxygen_bond_angstrom": 2.092, "share_of_its_oxygens_on_Si": 0.55, "share_of_its_oxygens_on_Hf": 0.42}}, "Si_O_Si_bridges": 39, "oxygens_on_one_Si": 18, "O_O_bonds": 0}, "structure_from_the_learned_potentials": {"cell_angstrom": [10.5, 10.5, 29.0], "elements": "O O O O Si O Si O O O O O Si O O Si Si Si O Si Si O O O Si O Si O O Si O O O Si O O O O O Si Si O O Si O O O O O Si Si O O O O O O Si Si O Si O O O Si Si O O Si O O Si O Hf Hf O O O O O O O O O O O O Hf O O Hf Hf O O O Hf Hf O O Hf O Hf Hf O Hf Hf Hf Hf O O Hf O Hf O O O O O O O O O O Hf O O O O Hf Hf Hf Hf O O O O Hf O Hf O O Hf O O Zr O O O O O Zr Pr O O O Zr O O O O Zr Zr O Pr O O Zr", "tags": "01001111001000010100011011110001001000001110110010001011111100011010110121211222221112211222122211121112112111222212111121112122211212222221211111111111111111111111111", "positions_angstrom": [[7.958, 3.794, 7.637], [6.353, 8.63, 9.884], [5.118, 6.359, 5.336], [9.864, 5.05, 6.086], [3.081, 9.244, 9.656], [0.679, 3.075, 9.76], [3.458, 3.993, 11.08], [5.771, 0.225, 12.352], [9.252, 0.925, 7.788], [0.346, 1.408, 5.655], [3.915, 5.45, 11.534], [6.62, 9.999, 7.65], [1.799, 3.466, 8.599], [5.679, 4.941, 7.425], [5.818, 0.955, 5.477], [0.168, 7.825, 12.087], [1.825, 1.175, 6.332], [7.136, 8.022, 11.131], [1.164, 7.209, 6.543], [4.845, 2.131, 6.028], [5.746, 4.946, 5.793], [6.372, 3.623, 9.689], [7.255, 2.17, 11.784], [1.703, 10.051, 6.338], [0.534, 3.391, 11.37], [4.486, 10.286, 14.793], [7.372, 4.688, 15.379], [6.968, 4.696, 12.004], [5.318, 7.782, 7.666], [0.31, 5.913, 7.117], [3.46, 8.271, 5.992], [2.36, 0.93, 12.915], [8.858, 8.914, 8.817], [5.643, 9.071, 8.599], [1.384, 6.827, 12.638], [2.117, 8.838, 8.417], [7.311, 4.863, 5.328], [4.976, 3.59, 5.276], [1.847, 2.175, 7.62], [2.095, 8.552, 6.818], [9.388, 7.47, 9.432], [0.122, 7.673, 10.453], [7.781, 0.578, 10.068], [9.296, 1.217, 6.158], [10.359, 5.412, 14.387], [3.169, 3.779, 9.451], [4.357, 10.012, 8.917], [9.771, 6.56, 8.143], [8.155, 6.946, 10.384], [6.4, 3.652, 8.109], [5.002, 7.804, 6.066], [8.697, 2.614, 5.582], [7.826, 9.308, 11.787], [8.28, 0.032, 5.609], [10.371, 2.291, 12.368], [8.194, 0.506, 13.316], [2.084, 3.622, 11.852], [8.382, 10.443, 8.771], [7.349, 0.478, 11.842], [9.312, 7.342, 12.82], [6.719, 10.214, 6.013], [3.318, 1.574, 5.755], [5.481, 2.404, 7.538], [10.062, 4.679, 11.576], [1.967, 10.041, 12.22], [8.514, 4.124, 6.14], [2.269, 10.247, 10.625], [6.064, 8.851, 5.388], [6.353, 3.396, 11.293], [6.1, 7.439, 12.195], [1.253, 4.799, 7.85], [1.261, 6.196, 14.183], [6.495, 2.446, 21.9], [9.308, 9.33, 19.463], [7.959, 2.444, 23.293], [2.93, 8.958, 12.961], [0.048, 4.282, 20.072], [1.241, 5.946, 21.903], [1.242, 9.451, 21.9], [1.244, 2.45, 21.91], [9.217, 9.46, 21.702], [4.006, 7.7, 23.659], [0.305, 2.674, 18.189], [8.056, 4.391, 19.552], [2.191, 3.202, 16.563], [6.812, 4.192, 23.722], [3.969, 9.461, 21.704], [1.375, 1.419, 16.882], [2.627, 5.383, 14.486], [4.004, 4.198, 23.67], [5.382, 7.695, 22.193], [7.964, 5.943, 23.292], [7.528, 9.871, 18.764], [1.567, 7.699, 23.712], [9.22, 2.447, 21.711], [5.376, 0.697, 22.192], [4.258, 1.157, 13.411], [5.106, 0.726, 20.105], [8.048, 7.448, 19.268], [0.126, 0.699, 22.195], [2.001, 9.206, 19.431], [6.417, 8.017, 18.232], [3.861, 9.704, 19.456], [6.817, 7.694, 23.718], [4.107, 5.821, 19.451], [6.483, 0.747, 17.639], [7.964, 9.448, 23.289], [4.034, 2.397, 19.525], [10.024, 0.681, 19.973], [3.501, 5.007, 17.592], [2.714, 5.946, 23.289], [6.491, 9.446, 21.903], [2.712, 2.448, 23.297], [9.252, 4.198, 23.666], [5.876, 4.363, 15.909], [1.56, 0.696, 23.721], [8.149, 3.63, 14.368], [5.282, 4.152, 19.978], [5.271, 2.492, 17.876], [2.042, 10.332, 15.999], [9.251, 0.696, 23.667], [10.445, 7.676, 20.107], [2.169, 6.287, 19.29], [9.349, 5.95, 19.616], [6.809, 0.697, 23.718], [3.065, 7.95, 17.143], [4.002, 0.699, 23.666], [1.563, 4.2, 23.724], [0.129, 7.699, 22.19], [9.344, 2.576, 19.533], [1.42, 7.822, 18.238], [0.128, 4.196, 22.198], [7.803, 2.192, 18.324], [9.219, 5.949, 21.706], [9.256, 7.7, 23.659], [3.971, 5.944, 21.706], [2.713, 9.451, 23.287], [3.969, 2.451, 21.711], [5.376, 4.193, 22.197], [8.131, 4.857, 16.82], [6.493, 5.942, 21.907], [1.532, 4.417, 18.31], [1.191, 7.524, 15.159], [7.609, 6.062, 14.55], [8.681, 5.373, 12.829], [2.693, 3.84, 19.767], [3.649, 8.029, 10.518], [5.132, 9.64, 17.857], [10.368, 1.554, 15.566], [7.039, 0.453, 15.878], [6.604, 4.114, 18.153], [9.321, 7.047, 16.063], [7.224, 8.033, 16.45], [10.171, 8.814, 17.71], [5.83, 6.045, 18.253], [9.303, 1.953, 14.011], [2.878, 1.054, 18.601], [4.727, 3.01, 11.59], [4.864, 7.806, 19.882], [0.067, 5.969, 17.888], [3.05, 8.765, 15.31], [3.757, 4.238, 15.679], [4.207, 2.723, 14.519], [6.522, 9.152, 14.41], [0.474, 9.402, 12.391], [4.528, 7.602, 14.361], [4.053, 7.248, 12.364]]}, "structure_after_r2SCAN": {"cell_angstrom": [10.5, 10.5, 29.0], "elements": "O O O O Si O Si O O O O O Si O O Si Si Si O Si Si O O O Si O Si O O Si O O O Si O O O O O Si Si O O Si O O O O O Si Si O O O O O O Si Si O Si O O O Si Si O O Si O O Si O Hf Hf O O O O O O O O O O O O Hf O O Hf Hf O O O Hf Hf O O Hf O Hf Hf O Hf Hf Hf Hf O O Hf O Hf O O O O O O O O O O Hf O O O O Hf Hf Hf Hf O O O O Hf O Hf O O Hf O O Zr O O O O O Zr Pr O O O Zr O O O O Zr Zr O Pr O O Zr", "tags": "01001111001000010100011011110001001000001110110010001011111100011010110121211222221112211222122211121112112111222212111121112122211212222221211111111111111111111111111", "positions_angstrom": [[7.958, 3.794, 7.637], [6.426, 8.588, 9.806], [5.118, 6.359, 5.336], [9.864, 5.05, 6.086], [3.081, 9.251, 9.648], [0.702, 3.099, 9.766], [3.555, 4.049, 10.978], [5.927, 0.202, 12.142], [9.252, 0.925, 7.788], [0.346, 1.408, 5.655], [4.11, 5.496, 11.306], [6.62, 9.999, 7.65], [1.799, 3.466, 8.599], [5.679, 4.941, 7.425], [5.818, 0.955, 5.477], [0.359, 7.981, 12.012], [1.825, 1.175, 6.332], [7.183, 7.949, 11.044], [1.164, 7.209, 6.543], [4.845, 2.131, 6.028], [5.746, 4.946, 5.793], [6.428, 3.624, 9.678], [7.297, 2.195, 11.83], [1.703, 10.051, 6.338], [0.597, 3.71, 11.307], [4.897, 10.438, 14.599], [7.578, 5.193, 15.167], [7.239, 4.734, 11.917], [5.318, 7.782, 7.666], [0.31, 5.913, 7.117], [3.46, 8.271, 5.992], [2.6, 1.138, 12.77], [8.858, 8.914, 8.817], [5.643, 9.071, 8.599], [1.661, 7.062, 12.524], [2.117, 8.838, 8.417], [7.311, 4.863, 5.328], [4.976, 3.59, 5.276], [1.847, 2.175, 7.62], [2.095, 8.552, 6.818], [9.459, 7.49, 9.435], [0.202, 7.88, 10.388], [7.837, 0.625, 10.02], [9.296, 1.217, 6.158], [10.742, 5.574, 14.284], [3.218, 3.747, 9.377], [4.357, 10.012, 8.917], [9.771, 6.56, 8.143], [8.254, 6.906, 10.372], [6.4, 3.652, 8.109], [5.002, 7.804, 6.066], [8.697, 2.614, 5.582], [7.9, 9.22, 11.687], [8.28, 0.032, 5.609], [10.111, 3.012, 12.425], [8.553, 0.472, 12.991], [2.177, 3.759, 11.78], [8.395, 10.422, 8.735], [7.515, 0.483, 11.725], [9.606, 7.416, 12.835], [6.719, 10.214, 6.013], [3.318, 1.574, 5.755], [5.481, 2.404, 7.538], [10.405, 5.184, 11.211], [2.151, 10.197, 12.21], [8.514, 4.124, 6.14], [2.315, 10.309, 10.58], [6.064, 8.851, 5.388], [6.487, 3.466, 11.284], [6.098, 7.425, 12.079], [1.253, 4.799, 7.85], [1.609, 6.381, 14.061], [6.655, 2.865, 21.357], [9.503, 9.768, 18.934], [8.12, 2.863, 22.749], [3.196, 9.167, 12.92], [0.183, 4.719, 19.517], [1.402, 6.366, 21.36], [1.402, 9.87, 21.356], [1.404, 2.869, 21.366], [9.378, 9.879, 21.159], [4.166, 8.119, 23.116], [0.464, 3.072, 17.672], [8.173, 4.776, 19.201], [2.401, 3.497, 16.104], [6.972, 4.611, 23.179], [4.129, 9.88, 21.16], [1.578, 1.725, 16.494], [3.033, 5.619, 14.019], [4.164, 4.617, 23.126], [5.542, 8.114, 21.65], [8.124, 6.362, 22.748], [7.781, 10.394, 18.166], [1.727, 8.118, 23.168], [9.38, 2.866, 21.167], [5.536, 1.116, 21.649], [4.539, 1.298, 13.202], [5.23, 1.093, 19.556], [8.197, 7.965, 18.898], [0.286, 1.119, 21.651], [2.055, 9.685, 18.961], [6.63, 8.498, 17.767], [3.962, 10.042, 18.856], [6.977, 8.114, 23.175], [4.267, 6.335, 18.93], [6.706, 1.248, 17.052], [8.124, 9.867, 22.745], [4.174, 2.764, 19.016], [10.2, 1.121, 19.436], [3.658, 5.431, 17.097], [2.874, 6.366, 22.745], [6.651, 9.865, 21.36], [2.873, 2.867, 22.754], [9.412, 4.618, 23.123], [6.106, 4.763, 15.638], [1.72, 1.116, 23.178], [8.359, 4.017, 14.337], [5.377, 4.592, 19.444], [5.41, 2.908, 17.368], [2.262, 10.576, 15.647], [9.411, 1.115, 23.124], [10.629, 8.053, 19.555], [2.312, 6.646, 18.826], [9.432, 6.367, 19.07], [6.969, 1.116, 23.174], [3.487, 8.499, 17.195], [4.162, 1.119, 23.122], [1.724, 4.62, 23.18], [0.289, 8.118, 21.647], [9.505, 3.005, 19.02], [1.555, 8.203, 17.824], [0.288, 4.615, 21.654], [7.95, 2.697, 17.795], [9.379, 6.368, 21.163], [9.416, 8.12, 23.116], [4.132, 6.363, 21.163], [2.873, 9.87, 22.744], [4.129, 2.871, 21.168], [5.536, 4.612, 21.654], [8.31, 5.52, 16.587], [6.653, 6.362, 21.364], [1.672, 4.805, 17.82], [1.669, 7.626, 15.152], [7.798, 6.453, 14.186], [9.054, 5.305, 12.719], [2.788, 4.151, 19.234], [3.637, 8.028, 10.492], [5.401, 10.122, 17.299], [10.497, 1.656, 15.312], [7.43, 1.322, 15.27], [6.735, 4.557, 17.808], [9.628, 7.484, 15.577], [7.533, 8.518, 16.024], [10.342, 9.207, 17.187], [6.013, 6.528, 17.785], [9.038, 2.026, 14.107], [3.029, 1.415, 18.084], [4.83, 3.07, 11.542], [5.086, 8.256, 19.414], [0.223, 6.4, 17.411], [3.477, 9.096, 15.222], [4.052, 4.432, 15.356], [4.595, 2.842, 14.34], [6.705, 9.008, 13.93], [0.678, 9.528, 12.425], [4.725, 7.669, 14.283], [4.046, 7.229, 12.327]]}, "notes_on_the_results": {"known_limit": "Where our DFT code holds a lanthanide's 4f shell in the core, it uses pslibrary's PAW files with an added f projector. That projector was set by agreement with VASP, so a repeat in VASP isn't wholly independent. "}, "run_times": ["melt and quench of 2 cells with the learned potential PET-MAD, 64 runs (167 atoms): 2,138 to 7,939 s each on 4 vCPUs (AMD EPYC, Intel Xeon).", "r²SCAN relaxation in our DFT code, 128 runs (167 atoms): 136 to 1,283 s each on 16 vCPUs (AMD EPYC, Intel Xeon).", "HSE06 single point in our DFT code, 4 runs (167 atoms): 531 to 1,352 s each on 16 vCPUs (AMD EPYC, Intel Xeon)."]}